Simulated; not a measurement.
{"material": "amorphous Si₈₇P₁₃ oxide", "nominal_atomic_percent": {"O": 67.37, "P": 4.24, "Si": 28.38}, "how_its_cells_were_made": "The learned potential PET-MAD-S 1.6 cooled 6 melts of about 98 atoms (starting temperature 4200 to 4500 K) at 92 to 99 K/ps, with its pressure corrected to DFT's, to 45% of their starting temperature, and then to 300 K in a few ps. VASP, in r²SCAN+rVV10 without spin, then relaxed each glass's atoms and volume at 0 K. Springs kept the hot anions from pairing. So fast a quench leaves more disorder than a real glass has, and the composition may really crystallise or unmix.", "cell": "Number 6 of 6. One cell's values scatter about the glass's.", "atoms_in_the_cell": {"O": 66, "P": 4, "Si": 28}, "structure": {"method": "A learned potential's quench, last relaxed in r²SCAN+rVV10 by our DFT code.", "cubic_cell_side_angstrom": 11.495, "positions_angstrom": {"O": [[4.88, 10.35, 5.54], [1.96, 3.26, 11.22], [6.31, 11.4, 9.86], [9.91, 8.91, 10.48], [11.07, 11.01, 9.26], [8.0, 8.45, 0.66], [7.47, 2.29, 8.68], [8.68, 10.12, 2.66], [7.01, 8.94, 9.72], [10.25, 2.12, 5.01], [1.76, 11.14, 0.97], [4.43, 5.99, 7.5], [1.5, 1.07, 3.07], [2.81, 7.31, 0.38], [10.75, 9.5, 4.04], [7.64, 10.75, 7.81], [7.19, 6.57, 10.74], [5.22, 9.82, 7.97], [7.75, 9.95, 5.16], [4.41, 4.26, 11.47], [10.43, 8.77, 1.61], [4.02, 3.83, 8.87], [9.46, 0.0, 6.26], [11.14, 6.79, 4.65], [3.47, 9.75, 10.98], [10.84, 6.26, 7.17], [3.72, 7.12, 2.78], [1.97, 5.48, 4.65], [5.54, 1.38, 7.69], [9.02, 4.98, 9.83], [10.01, 4.51, 5.4], [5.86, 3.83, 6.87], [0.13, 1.77, 0.9], [4.03, 0.67, 3.69], [3.56, 8.37, 7.03], [10.86, 11.17, 2.13], [9.96, 6.57, 0.26], [0.13, 1.92, 9.8], [6.15, 10.72, 3.24], [3.18, 3.96, 6.46], [11.29, 3.75, 3.33], [0.94, 9.36, 10.72], [5.34, 8.16, 0.17], [1.91, 0.16, 9.88], [2.68, 4.93, 1.68], [6.41, 8.1, 6.59], [7.71, 6.45, 8.13], [7.79, 2.19, 6.08], [10.96, 4.07, 11.27], [2.9, 3.03, 4.12], [3.85, 7.51, 9.53], [4.68, 7.92, 4.92], [0.73, 3.41, 5.66], [8.62, 6.64, 5.7], [3.71, 9.58, 3.31], [8.94, 8.72, 7.1], [0.04, 8.46, 8.44], [6.36, 4.57, 9.58], [8.23, 0.76, 4.03], [2.13, 8.03, 4.49], [1.87, 6.61, 7.97], [0.96, 0.92, 7.62], [11.45, 6.1, 9.69], [1.15, 6.82, 2.46], [5.43, 2.21, 10.37], [3.43, 2.37, 1.7]], "P": [[10.23, 9.86, 2.73], [10.96, 3.47, 4.73], [0.67, 0.67, 9.01], [3.58, 8.15, 3.93]], "Si": [[10.14, 6.11, 5.73], [11.2, 9.43, 9.68], [6.51, 10.17, 8.82], [7.86, 7.48, 6.89], [8.52, 10.21, 6.58], [4.4, 4.38, 7.4], [9.57, 8.14, 0.38], [7.57, 5.63, 9.51], [2.57, 6.52, 1.74], [7.67, 10.76, 3.77], [0.42, 2.78, 11.18], [3.12, 3.67, 0.78], [2.97, 1.77, 3.15], [8.93, 1.27, 5.39], [6.19, 1.37, 9.23], [4.71, 10.75, 3.99], [5.0, 9.0, 6.51], [6.69, 2.47, 7.22], [5.07, 3.76, 10.1], [6.84, 8.09, 11.08], [0.31, 6.86, 8.31], [3.87, 8.18, 10.99], [0.69, 0.55, 1.78], [2.05, 10.49, 11.03], [2.2, 3.98, 5.2], [3.4, 7.13, 8.01], [10.34, 5.43, 10.65], [1.13, 6.74, 4.09]]}}, "density": {"method": "The volume that VASP's r²SCAN+rVV10 gave after the learned potential's quench.", "known_error": "It was 4% from the measured density (root mean square) in 45 oxide glasses and dense films.", "caution": "Some of these results are doubtful; see the notes after them.", "g_per_cm3": 2.15, "notes_on_the_results": {"caution": ["In this cell, 9.2% of the volume lies over 2.2 Å from any atom, where another cell of this glass has 3%. Such holes can put the density, the conductivity and the dielectric constants far under a dense film's."]}}, "thermal_conductivity": {"method": "Calculated by the harmonic theory of Allen and Feldman, in r²SCAN+rVV10 without spin, by our plane-wave PAW DFT code. That relaxed the cell's atoms again at its volume, to 0.003 eV/Å, and found its force constants by perturbation theory, at 500 eV and Γ. They were interpolated to 4×4×4 wavevectors, with the long-ranged forces of the Born charges. A mode's diffusivity sums its couplings to the others by the heat flux, and we gave that sum's delta function a Gaussian's standard deviation of 1.6 meV, which is four spacings of the lower half of the modes. The modes have Bose–Einstein statistics, and the structure is frozen at every temperature. Anharmonicity, the long free paths of sound waves, any electrons' heat and a film's interfaces are left out.", "known_error": "It usually reads low, and it failed its check on films. For about 55 bulk oxide glasses at room temperature, it gave a median 0.8 of the measured value, and 0.65 to 1.1 for eight in ten. About a quarter of those were measured as diffusivities, which we multiplied by our own heat capacities. For 19 oxide and nitride films the median was 0.8 too, but that range was 0.5 to 1.6, and it predicted the changes between one laboratory's films no better than assuming none. In–Zn and In–Ga–Zn oxides read 0.45 to 0.75, and no oxide of Hf or Zr could be checked. Other temperatures are nearly unchecked, and the cold values can be much lower still, as Si₃N₄'s was at 100 K.", "at_300_k_w_per_m_k": 0.815, "along_x_y_and_z_at_300_k_w_per_m_k": [0.778, 0.972, 0.695], "by_temperature_w_per_m_k": {"100 K": 0.408, "150 K": 0.565, "200 K": 0.675, "250 K": 0.755, "300 K": 0.815, "400 K": 0.899, "500 K": 0.951, "600 K": 0.986}}, "dielectric_response": {"method": "Perturbation theory in r²SCAN+rVV10 by our DFT code, on a shifted 2×2×2 mesh, with the ions' part from the harmonic modes at Γ. One soft mode can dominate that part in a cell.", "known_error": "These weren't themselves checked against measurements. In 356 oxide cells both constants were a median 2% above those of a method in VASP, whose static constant erred by about 25% against measured oxides. That one was 1.6 to 1.8 times too high for five of nine films with much La or Zr, and only 0.4 to 0.6 of the four highest measured constants, those of Nb₂O₅, SrTa₂O₆, LaLuO₃ and a bismuth borate.", "electronic_dielectric_constant": 2.09, "static_dielectric_constant": 3.72, "mean_born_charges_e": {"O": -1.56, "P": 3.32, "Si": 3.2}}, "run_times": ["r²SCAN+rVV10 relaxation, perturbation theory with a field and Allen–Feldman sums in our DFT code (98 atoms): 653 s on 16 vCPUs (AMD EPYC)."]}